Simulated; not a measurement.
{"formula": "C3H8Cl5N2NaO2Os", "space_group": "P-1", "property": "band gap", "method": {"name": "HSE06, without phonons or spin–orbit coupling", "program": "dft", "known_error": "In our one test on a magnet of a 4d or 5d metal HSE06's gap was about 2 eV wider than the measured one, and in 44 magnetic insulators of 3d metals it missed by 0.7 eV on average."}, "notes": ["Whether the gap is direct is judged in the zone of the magnetic cell, which is twice as large as the crystal's primitive cell and folds its bands.", "Spin–orbit coupling, which is left out, may change this gap.", "The remaining notes are on the crystal's structure and ground state.", "The magnetic orders were compared without spin–orbit coupling, which is strong on Os, and can change which is lowest.", "r²SCAN+rVV10 can choose the wrong magnetic order, or give one to a crystal that really has none."], "structure": {"cell": {"a": 6.468, "b": 6.711, "c": 13.463, "alpha": 95.71, "beta": 91.5, "gamma": 95.03}, "sites": [["Na", "2i", 0.248, 0.4515, 0.0217], ["Os", "2i", 0.2586, 0.1953, 0.2649], ["C", "2i", 0.059, 0.2461, 0.5622], ["C", "2i", 0.1211, 0.7299, 0.4922], ["C", "2i", 0.2088, 0.2186, 0.4916], ["O", "2i", 0.0826, 0.7386, 0.9973], ["O", "2i", 0.4584, 0.3516, 0.8912], ["N", "2i", 0.0762, 0.7459, 0.5887], ["N", "2i", 0.1256, 0.2246, 0.3993], ["H", "2i", 0.0764, 0.248, 0.642], ["H", "2i", 0.0988, 0.8419, 0.0536], ["H", "2i", 0.1171, 0.8066, 0.9389], ["H", "2i", 0.1709, 0.7285, 0.6482], ["H", "2i", 0.274, 0.6998, 0.4682], ["H", "2i", 0.3697, 0.1928, 0.5009], ["H", "2i", 0.4489, 0.3974, 0.8252], ["H", "2i", 0.4768, 0.2095, 0.8786], ["Cl", "2i", 0.0272, 0.0225, 0.7985], ["Cl", "2i", 0.0863, 0.4639, 0.2167], ["Cl", "2i", 0.4195, 0.1438, 0.1088], ["Cl", "2i", 0.4344, 0.9375, 0.3171], ["Cl", "2i", 0.4677, 0.5673, 0.6751]], "relaxed_in": "r²SCAN+rVV10", "starting_structure": "a measured one from the Crystallography Open Database"}, "values": {"band_gap_eV": 1.76, "gap_type": "direct", "least_direct_gap_eV": 1.76, "band_gap_with_spin_orbit_eV": null}, "ground_state": {"method": "r²SCAN+rVV10", "program": "dft", "energy_above_hull_meV_per_atom": 174, "band_gap_eV": 0.63, "band_gap_with_spin_orbit_eV": 0.58, "magnetic_order": "antiferromagnetic"}, "notes_on_the_results": {"notes": ["HSE06 with spin–orbit coupling isn't set up here for magnets. The change that the coupling makes in r²SCAN+rVV10 would leave a gap of 1.71 eV, but what it does to this partly filled shell there needn't hold in HSE06."]}, "run_times": {"this_property": ["HSE06 single point with band energies (88 atoms, 4 k-points, bands at 9 k-points, spin-polarised): 4.4 min on 32 vCPUs (AMD EPYC)."]}}